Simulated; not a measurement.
{"formula": "Er3Al5O12", "space_group": "Ia-3d", "property": "sound speeds, the Debye temperature, and rough estimates of the thermal conductivity", "method": {"name": "Christoffel's equation for sound, starting from the crystal as relaxed in r²SCAN", "program": "dft", "run_in": "r²SCAN", "by_quantity": ["Debye temperature, longitudinal speed of sound, transverse speed of sound: r²SCAN, from the elastic constants"], "in_general": "The elastic constants, from strained cells in the ground state's own method, give the speeds and the Debye temperature. Cahill's model gives the conductivity of a glass, and Slack's formula a rough one for the crystal, with no scattering calculated and the anharmonicity guessed from Poisson's ratio. In our test on 51 measured crystals, with r²SCAN's elastic constants, Slack's was typically off by a factor of 2.6, either way. The ground state's own program gives the stresses. Our own scripts fit the elastic constants to them, and apply the published formulas.", "caveats": ["Our PAW files hold the 4f electrons of Er in the core, as those of a trivalent ion, so its 4f moments and levels are left out unless a method treats that shell by name."]}, "structure": {"cell": {"a": 11.932}, "sites": [["Er", "24c", 0.125, 0, 0.25], ["Al", "16a", 0, 0, 0], ["Al", "24d", 0.375, 0, 0.25], ["O", "96h", 0.0301, 0.0517, 0.6493]], "relaxed_in": "r²SCAN", "starting_structure": "a measured one from the Crystallography Open Database"}, "values": {"longitudinal_sound_speed_of_a_polycrystal_in_km/s": 7.35, "shear_sound_speed_of_a_polycrystal_in_km/s": 4.25, "Debye_mean_of_the_sound_speeds_in_km/s": 4.72, "highest_sound_speed_in_any_direction_in_km/s": 7.38, "lowest_sound_speed_in_any_direction_in_km/s": 4.2, "acoustic_impedance_of_a_polycrystal_in_MRayl": 47.7, "Debye_temperature_from_the_elastic_constants_in_K": 639, "least_lattice_thermal_conductivity_at_300_K_by_Cahill's_model_in_W/(m_K)": 1.41, "lattice_thermal_conductivity_at_300_K_by_Slack's_formula_in_W/(m_K)": 6.1}, "notes_on_the_results": {"notes": ["Sound, from the elastic constants by the DFT code's r²SCAN: in a polycrystal 7.35 km/s lengthwise and 4.25 in shear, from a bulk modulus of 194 GPa, a shear modulus of 117 GPa and a density of 6.48 g/cm³. Its acoustic impedance is 47.7 MRayl.", "The three waves' speeds in km/s are 7.31, 4.29 and 4.29 along a. Over all directions they range from 4.20 to 7.38.", "Debye temperature: 639 K, from a mean speed of 4.72 km/s, which is over the single crystal's directions and weights the slowest waves most.", "Cahill's model gives 1.41 W/(m K) at 300 K for the conductivity that its lattice would have as a glass, which is roughly the least that it could have.", "Slack's formula gives 6.1 W/(m K) at 300 K, for 80 atoms in the primitive cell and a Grüneisen parameter of 1.50, which is only guessed from Poisson's ratio, 0.25. No scattering of phonons was calculated."]}, "run_times": {"this_calculation": ["r²SCAN relaxation in a fixed cell for the elastic constants, 2 runs (80 atoms, 3×3×3 k-mesh, 5 steps): 51 to 53 s each on 16 vCPUs (Intel Xeon)."]}}